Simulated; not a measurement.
{"formula": "AgVOF4", "space_group": "P2_1/c", "property": "surface energy and band edges", "of": {"face": "(1 0 0)", "termination": "F, with AgO at 0.30 Å beneath it as cut"}, "method": {"name": "r²SCAN on a slab, with HSE06 for the band edges that are marked so", "program": "dft", "known_error": "In our tests on ten faces, ionisation energies were on average 0.4 eV off in HSE06 and 0.8 in r²SCAN, and up to 1.1 and 1.7 too low (MgO), and seven faces' affinities 0.3 and 0.4 eV off on average, and up to 0.9 and 1.2; the surface energy is untested."}, "notes": ["The band edges are the crystal's own, and leave out the face's states in the gap.", "The cut breaks 5.9 Ag–F (2.34 Å) and 5.9 Ag–O (2.49 Å) bonds per nm², for the two new faces together.", "The slab is bare and stoichiometric. A learned potential (PET-OMat) chose its cut and starting positions, from which r²SCAN relaxed it, with its middle held. A reconstruction may have been missed.", "The remaining notes are on the crystal's structure and ground state.", "r²SCAN puts Cu's and Ag's filled d levels too high, so such a compound's gap is typically 1 to 2 eV too narrow, and can close."], "caution": "The crystal's structure or ground state is in some doubt; see the notes after the results.", "structure": {"cell": {"a": 5.439, "b": 4.912, "c": 13.811, "beta": 98.48}, "sites": [["Ag", "4e", 0.1739, -0.0317, 0.4159], ["V", "4e", 0.3412, -0.0018, 0.1419], ["O", "4e", 0.1693, 0.7036, 0.5712], ["F", "4e", 0.1163, 0.2126, 0.1878], ["F", "4e", 0.3894, 0.2217, 0.5599], ["F", "4e", 0.3507, 0.1094, 0.8717], ["F", "4e", 0.3809, 0.6748, 0.7592]], "relaxed_in": "r²SCAN", "starting_structure": "a calculated one from the Materials Project", "slab": {"atoms": 112, "thickness_A": 21.5, "surface_cell": {"a": 4.91, "b": 13.81, "gamma": 90.0}}}, "values": {"surface_energy_J_per_m2": 0.25, "ionisation_energy_eV": 7.06, "electron_affinity_eV": 5.25, "ionisation_energy_hse06_eV": 7.99, "electron_affinity_hse06_eV": 4.7, "gap_at_face_eV": 1.65, "empty_surface_states_below_conduction_bottom_eV": 0.15, "tensile_surface_stress_averaged_over_directions_N_per_m": 0.7, "outer_atoms_move_out_from_slab_middle_A": {"F": -0.03}}, "ground_state": {"method": "r²SCAN", "program": "dft", "energy_above_hull_meV_per_atom": 0, "magnetic_order": "none"}, "notes_on_the_results": {"notes": ["Another cut of this face gives 0.28 J/m².", "The remaining notes are on the crystal's structure and ground state.", "The crystal's relaxation moved far from the starting structure."]}, "run_times": {"this_property": ["The learned potential PET-OMat, first guess at the structure, which DFT may not use (28 atoms): 11 s on 4 vCPUs (Intel Xeon).", "The learned potential PET-OMat, screening and relaxations of candidate slabs, 3 runs (at most 128 atoms): from 4.8 min (1 face) to 13 min (15 faces) on 16 vCPUs (AMD EPYC), summing to 23 min.", "r²SCAN relaxation in a fixed cell, 9 runs (cell with vacuum): from 18 s (28 atoms, 12 k-points, 8 steps) to 2.7 min (112 atoms, 6 k-points, 12 steps) on 16 vCPUs, summing to 13 min.", "r²SCAN single point, 6 runs (28 atoms): from 17 s (9 k-points, cell with vacuum) to 44 s (20 k-points, cell with vacuum) on 4 vCPUs (AMD EPYC), summing to 2.5 min.", "r²SCAN single point, 10 runs (cell with vacuum): from 13 s (28 atoms, 20 k-points) to 70 s (112 atoms, 10 k-points) on 16 vCPUs (AMD EPYC), summing to 6.2 min.", "r²SCAN single point with band energies, 4 runs (cell with vacuum): from 44 s (56 atoms, 20 k-points, bands at 38 k-points) to 2.1 min (112 atoms, 10 k-points, bands at 18 k-points) on 16 vCPUs (AMD EPYC), summing to 5.8 min.", "r²SCAN single point with band energies, 2 runs (28 atoms, bands at 1 k-point): 14 s (24 k-points) and 20 s (36 k-points) on 4 vCPUs (AMD EPYC).", "HSE06 single point with band energies (28 atoms, 36 k-points, bands at 2 k-points): 55 s on 16 vCPUs (AMD EPYC).", "HSE06 single point, 4 runs (cell with vacuum): from 33 s (28 atoms, 9 k-points) to 2.5 min (84 atoms, 3 k-points) on 16 vCPUs (AMD EPYC), summing to 5.8 min.", "Together these used 15 vCPU-hours.", "These runs were for 5 cuts of its faces together."]}}